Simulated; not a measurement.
{"formula": "CuTi2Se4", "space_group": "Fd-3m", "property": "band gap", "method": {"name": "HSE06, without phonons or spin–orbit coupling", "program": "dft", "known_error": "In our tests HSE06 and r²SCAN disagreed on which magnets are half-metals, as on Co₂MnSi and Co₂FeSi, and we have no test of one spin's gap against measurement."}, "notes": ["HSE06 exaggerates a metal's splitting of the spins, and can make a half-metal of one that really has no such gap, or no moments.", "The calculation keeps the crystal's symmetry, so it could miss a gap that needs orbitals or charges to order, or atoms to pair.", "The remaining notes are on the crystal's structure and ground state.", "Without a U, r²SCAN can turn an insulating sulfide or selenide with moments into a metal, as r²SCAN did GaV₄S₈ in our tests, though most such metals had no gap in HSE06 either."], "caution": "Some of these results are doubtful; see the notes after them.", "structure": {"origin_choice": 2, "cell": {"a": 10.52}, "sites": [["Cu", "8a", 0.125, 0.125, 0.125], ["Ti", "16d", 0.5, 0.5, 0.5], ["Se", "32e", 0.2545, 0.2545, 0.2545]], "relaxed_in": "r²SCAN", "starting_structure": "a calculated one from the Alexandria database"}, "values": {"band_gap_eV": 0.0}, "ground_state": {"method": "r²SCAN", "program": "dft", "energy_above_hull_meV_per_atom": 4, "band_gap_eV": 0.0, "magnetic_order": "ferromagnetic"}, "notes_on_the_results": {"notes": ["The bands touch, cross or nearly do, so any gap is under 0.05 eV.", "The band edges aren't followed once the gap has closed, so how far the bands overlap or have crossed is unknown.", "It is a half-metal in HSE06: the minority spin has a gap of 0.36 eV, with the Fermi level about 0.1 eV above the gap's lower edge.", "HSE06's state is the lower of two that were found with the d or f orbitals filled differently, by 12 meV per atom.", "In r²SCAN it isn't a half-metal.", "The remaining notes are on the crystal's structure and ground state.", "DFT often gives a metal weak moments that the real one lacks, so this one's may not be real."]}, "run_times": {"this_property": ["HSE06 single point with band energies (14 atoms, 4×4×4 k-mesh, bands at 4 k-points, spin-polarised): 1.8 min on 16 vCPUs (Intel Xeon).", "HSE06 single point with band energies (14 atoms, 4×4×4 k-mesh, bands at 4 k-points, spin-polarised): 2.7 min on 32 vCPUs (Intel Xeon).", "PBEsol+U single point, 3 runs (14 atoms, 2×2×2 k-mesh, spin-polarised): 10 to 54 s each on 4 vCPUs (Intel Xeon), summing to 82 s.", "PBEsol+U search for the lowest filling of the orbitals (14 atoms, 2×2×2 k-mesh, spin-polarised, light settings): 10 min on 4 vCPUs (Intel Xeon).", "PBEsol+U single point, 2 runs (14 atoms, 2×2×2 k-mesh, spin-polarised): 7 s each on 4 vCPUs (Intel Xeon).", "Together these used 2.7 vCPU-hours."]}}